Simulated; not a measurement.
{"formula": "Sr2AgAu4Ga3", "space_group": "P-4m2", "property": "optical response and colour of a metal", "method": {"name": "r²SCAN", "program": "dft", "known_error": "In our tests on 21 metals, its reflectance near 633 nm missed the measured one by 4 percentage points in the median, but by 19 to 28 in copper, TiN and AuAl₂, and in an earlier test by 38 in VN."}, "notes": ["The spectrum is that of independent particles, without local fields or spin–orbit coupling. The free electrons' damping isn't calculated, but taken as 0.1 eV. The transitions between bands are smeared by 0.1 eV, and their lifetimes, which would smooth peaks and dips, are left out.", "A reflectance is a flat surface's at normal incidence, and the colour is that of its mirror reflection in daylight. They and ε are means over polarisations. The film is free-standing and has that mean ε, and the sunlight is AM1.5G. The sphere is far smaller than the wavelength, and a value for a range is a mean over photon energy.", "r²SCAN puts the filled d bands of Au too high, so any transitions from them begin too low, in a true metal by some tenths of an eV.", "The lowest plasmon is taken as the first energy at which ε₁ rises through zero with an ε₂ under 2, or under 5 if that zero is sharp. The strongest peak of energy loss can lie far higher. Over 8 eV ε₁ often grazes zero, so the plasmon can be many eV wide, and another zero could have counted. Its energy hasn't been tested against measurement."], "structure": {"cell": {"a": 4.504, "c": 10.763}, "sites": [["Sr", "2g", 0, 0.5, 0.2513], ["Ag", "1a", 0, 0, 0], ["Au", "1c", 0.5, 0.5, 0.5], ["Au", "1d", 0, 0, 0.5], ["Au", "2g", 0, 0.5, 0.8576], ["Ga", "1b", 0.5, 0.5, 0], ["Ga", "2g", 0, 0.5, 0.6216]], "relaxed_in": "r²SCAN", "starting_structure": "a calculated one from the Alexandria database"}, "values": {"unscreened_plasma_energy_of_free_electrons_eV": 5.25, "least_unscreened_plasma_energy_over_polarisations_eV": 4.57, "polarisation_of_plasmon_and_onset": "across c", "lowest_plasmon_eV": 9.42, "interband_onset_eV": null, "reflectance_percent": {"450 nm": 66, "550 nm": 71, "633 nm": 73, "650 nm": 73}, "permittivity_at_633_nm": {"ε1": -15, "ε2": 14}, "interband_ε2": {"0.5 eV": 70, "0.75 eV": 41, "1 eV": 27, "1.25 eV": 24, "1.5 eV": 22, "2 eV": 13, "3 eV": 5.1, "5 eV": 5.6}, "plasmonic_quality_−ε1/ε2_at_633_nm": 1.0, "colour_CIELAB": {"L*": 87, "a*": 0, "b*": 4, "C*": 4}, "sunlight_absorbed_by_an_opaque_piece_percent": 29, "daylight_through_a_10_nm_film_percent": 32, "width_of_hyperbolic_range_eV": 0.0, "absorption_of_a_small_sphere_in_water_um2_per_um3": {"400 to 700 nm": 27, "700 to 1350 nm": 4.7}, "mean_interband_ε2_from_800_to_2500_nm": 33}, "ground_state": {"method": "r²SCAN", "program": "dft", "energy_above_hull_meV_per_atom": 23, "magnetic_order": "none"}, "notes_on_the_results": {"notes": ["The free electrons' plasma energy is 5.25 eV (5.6 across c and 4.6 along c). The plasmon is given for light polarised across c, where the crystal conducts best. That polarisation's ε₁ first rises through zero at 4.42 eV, but with an ε₂ of 3.9 that is too damped to count as a plasmon. With such a loss a zero counts only if its width is under a fifth of its energy, and this one's width is 2.06 eV. The lowest zero that is sharp, or has little loss, is the plasmon at 9.42 eV. By axis, the lowest plasmons are: none under 8 eV (a zero at 4.42 eV is too damped) across c and 3.57 eV along c.", "Up to 8 eV, the mean ε₂ of the transitions between bands has a local peak of 5.6 at 5.0 eV. For light polarised across c, the ε₂ of the transitions between bands is already over 1 at 0.3 eV, the lowest energy that is looked at, so no onset is given. A clear window, in which it stays under 1 just above the plasmon, is looked for only where the plasmon lies under 5 eV.", "At 633 nm, by axis, ε is −12 + 15i across c and −20 + 12i along c. Depending on the polarisation, it reflects 69% across c and 81% along c, a contrast of 12 points.", "Between 0.5 and 5 eV, a small sphere of it in water absorbs with its most prominent peak at 3.27 eV, where its cross-section for each volume is 87 μm² per μm³ and ε is −2.5 + 2.5i for the polarisation that absorbs most. The sphere's plasmon needs ε₁ near −3.5 and a small ε₂.", "From 3.57 eV to 4.42 eV, ε₁ is negative for one polarisation and positive for another, and that is the widest of several such stretches. But to count as hyperbolic it has to be larger in size than ε₂ in both, and no such range is 0.05 eV wide. Within that stretch it comes nearest at 3.77 eV, where ε is −1.8 + 4.1i across c and 1.4 + 3.2i along c."]}, "run_times": {"this_property": ["r²SCAN single point with independent-particle optics (10 atoms, 294 k-points, 147-point k-mesh for the optics, 153 bands, k·p interpolation between the k-points): 2.1 min on 4 vCPUs (Intel Xeon)."]}}